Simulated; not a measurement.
{"formula": "Lu2TiO5", "space_group": "Pnma", "property": "dielectric response", "method": {"name": "r²SCAN perturbation theory, at 0 K", "program": "dft", "known_error": "In our tests against measurements, in r²SCAN, electronic permittivities under 5, in transition metals' compounds, were typically 10% off (4 crystals), and static ones under 20 were 4% off (85, mostly measured at room temperature)."}, "notes": ["The indices and the reflectance, at normal incidence, hold well below the gap and above the vibrations, and the polarisability is by Clausius and Mossotti's relation. A single permittivity is a mean over directions, and the single index and the reflectance follow from the mean electronic permittivity. The principal indices are listed lowest first, and the birefringence is their spread.", "Tensors have x along a and y in the plane of a and b, and a Born tensor is that of the atom at its site's listed position, with a row for each direction of the field. An element's sites are numbered in the structure's order.", "The listed frequencies are harmonic, at Γ and transverse, with each degenerate set given once. Stability away from Γ wasn't calculated.", "The remaining notes are on the crystal's structure and ground state.", "In a wide-gap oxide of Ti, V, Nb, Ta, Mo or W, the gap in r²SCAN is typically 0 to 15% below the measured edge of absorption, by our tests."], "caution": "Some of these results are doubtful; see the notes after them.", "structure": {"cell": {"a": 10.167, "b": 3.612, "c": 11.136}, "sites": [["Lu", "4c", 0.1203, 0.25, 0.2249], ["Lu", "4c", 0.1354, 0.25, 0.556], ["Ti", "4c", 0.1692, 0.25, 0.883], ["O", "4c", 0.2246, 0.25, 0.0458], ["O", "4c", 0.2504, 0.25, 0.7295], ["O", "4c", 0.2635, 0.25, 0.3856], ["O", "4c", 0.4947, 0.25, 0.106], ["O", "4c", 0.4991, 0.25, 0.6523]], "relaxed_in": "r²SCAN", "starting_structure": "a calculated one from the Materials Project"}, "values": {"static_permittivity": 14.9, "electronic_permittivity": 4.26, "ionic_permittivity": 10.6, "refractive_index": 2.06, "principal_refractive_indices": [2.041, 2.073, 2.076], "birefringence": 0.035, "reflectance_below_the_gap": 0.12, "electronic_polarisability_Å3_per_formula_unit": 12.7, "static_permittivity_tensor": [[13.3, 0, 0], [0, 16.5, 0], [0, 0, 14.8]], "electronic_permittivity_tensor": [[4.17, 0, 0], [0, 4.3, 0], [0, 0, 4.31]], "born_charges_e": [{"site": "Lu1", "mean": 3.94, "tensor": [[4.11, 0, 0.11], [0, 3.73, 0], [-0.35, 0, 3.99]]}, {"site": "Lu2", "mean": 3.71, "tensor": [[3.77, 0, 0.29], [0, 3.77, 0], [-0.06, 0, 3.58]]}, {"site": "Ti", "mean": 4.49, "tensor": [[3.71, 0, 0.11], [0, 5.07, 0], [0.45, 0, 4.69]]}, {"site": "O1", "mean": -2.56, "tensor": [[-1.9, 0, -0.12], [0, -2.23, 0], [-0.38, 0, -3.57]]}, {"site": "O2", "mean": -2.52, "tensor": [[-2.15, 0, 0.36], [0, -2.32, 0], [0.4, 0, -3.07]]}, {"site": "O3", "mean": -2.45, "tensor": [[-1.6, 0, -0.09], [0, -3.94, 0], [0.09, 0, -1.82]]}, {"site": "O4", "mean": -2.41, "tensor": [[-2.46, 0, -0.06], [0, -2.3, 0], [-0.39, 0, -2.46]]}, {"site": "O5", "mean": -2.2, "tensor": [[-3.48, 0, 0.77], [0, -1.79, 0], [0.72, 0, -1.33]]}], "infrared_active_frequencies_cm-1": [83, 99, 102, 111, 120, 139, 157, 173, 200, 210, 228, 233, 247, 260, 280, 306, 310, 313, 337, 341, 346, 358, 395, 412, 457, 481, 485, 506, 525, 562, 584, 633, 643, 711, 723, 833, 865], "permittivity_that_each_adds": [0.13, 0.02, 0.02, 0.13, 0.07, 0.06, 0.12, 0.01, 0.33, 0.82, 0.01, 1.34, 0.32, 1.85, 0.0, 0.45, 0.05, 0.86, 0.0, 0.01, 1.85, 0.03, 0.16, 0.23, 0.56, 0.06, 0.08, 0.08, 0.0, 0.01, 0.39, 0.21, 0.22, 0.0, 0.01, 0.12, 0.01], "other_optical_frequencies_cm-1": [73, 75, 78, 80, 85, 86, 98, 101, 106, 106, 121, 136, 156, 166, 167, 171, 178, 189, 218, 234, 238, 254, 265, 273, 276, 289, 294, 295, 302, 317, 332, 370, 389, 391, 393, 397, 405, 406, 437, 441, 457, 460, 482, 485, 500, 516, 529, 584, 643, 648, 648, 672, 686, 725, 804, 841], "highest_polar_longitudinal_frequency_cm-1": 889}, "ground_state": {"method": "r²SCAN", "program": "dft", "energy_above_hull_meV_per_atom": 0, "magnetic_order": "none"}, "notes_on_the_results": {"notes": ["The k-mesh may be coarse for the vibrations. It wasn't refined further, since a small error in their forces would change the static permittivity by under 4%.", "Of the 10.6 that the ions add to the mean permittivity, 1.85 comes from the vibration at 346 cm⁻¹ (kinetic energy 84% O and 14% Ti), 1.85 from that at 260 cm⁻¹ (93% O) and 1.34 from that at 233 cm⁻¹ (50% O, 26% Lu and 23% Ti). The lowest vibration that adds 0.1 or more is at 83 cm⁻¹ (88% Lu), and adds 0.13. The polar vibrations' mean frequency, weighted by what each adds and taken over inverse squares, is 251 cm⁻¹.", "The lowest optical vibration's kinetic energy is 72% Lu, 16% O and 12% Ti, and the highest one's 76% O and 24% Ti.", "The structure's symmetry forbids piezoelectricity.", "The remaining notes are on the crystal's structure and ground state.", "Learned potentials relaxed some other structures of this formula and put them higher, and DFT didn't calculate them, so one may still be lower."]}, "run_times": {"this_property": ["r²SCAN DFPT Γ-point phonons, permittivity and Born charges with their ground state (32 atoms, 24 k-points, further k-points of its own for the field's response): 2.6 min on 16 vCPUs (AMD EPYC)."]}}